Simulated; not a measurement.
{"formula": "Na3P11", "space_group": "Pbcn", "property": "refractive index and optical absorption", "method": {"name": "r²SCAN by independent particles, moved to HSE06's gap, without excitons, local fields, phonons or spin–orbit coupling", "program": "dft", "known_error": "In our tests on 54 crystals with direct gaps over 1.2 eV, it missed the refractive index measured below the gap by 3% on average, while Abbe numbers were about a quarter too high, and absorption near the edge was often only half the measured."}, "notes": ["Local fields, which are strong in a molecule or a molecular ion, would lower the index most along its bonds, and can halve the birefringence.", "The onsets share the error of HSE06's gap. In our tests on 150 semiconductors to which it gave 1 to 4 eV, HSE06 missed the measured gap by 0.3 eV on average, and was up to about 1 eV too narrow in ionic ones.", "The remaining notes are on the crystal's structure and ground state.", "The gap in r²SCAN is typically 20 to 30% too narrow, by our tests."], "structure": {"cell": {"a": 9.825, "b": 12.469, "c": 10.493}, "sites": [["Na", "4c", 0, 0.2469, 0.25], ["Na", "8d", 0.2429, 0.4955, 0.5781], ["P", "4c", 0, 0.0047, 0.25], ["P", "8d", 0.019, 0.3537, 0.507], ["P", "8d", 0.0856, 0.1111, 0.8819], ["P", "8d", 0.0882, 0.3861, 0.8156], ["P", "8d", 0.1005, 0.2003, 0.5664], ["P", "8d", 0.1924, 0.2321, 0.7598]], "relaxed_in": "r²SCAN", "starting_structure": "a measured one from the Crystallography Open Database"}, "values": {"refractive_index_at_long_wavelengths": 2.59, "electronic_permittivity": 6.69, "refractive_index_at_589_nm": 2.81, "refractive_index_at_589_nm_by_polarisation": {"along a": 2.66, "along b": 2.88, "along c": 2.87}, "birefringence_at_long_wavelengths": 0.183, "birefringence_at_589_nm": 0.223, "abbe_number": null, "onset_of_direct_absorption_at_1_per_μm_eV": 2.74, "onset_above_band_gap_eV": 0.16, "onset_of_direct_absorption_at_10_per_μm_eV": 3.16, "direct_absorption_at_589_nm_per_μm": 0, "efficiency_of_an_ideal_solar_cell_0.5_μm_thick_by_direct_absorption_percent": 7.8}, "ground_state": {"method": "r²SCAN", "program": "dft", "energy_above_hull_meV_per_atom": 0, "magnetic_order": "none"}, "notes_on_the_results": {"notes": ["Every transition is moved up by 0.55 eV, which makes the least direct gap 2.58 eV, as in HSE06. That is also its band gap.", "The transition across r²SCAN's least direct gap, at Γ, is forbidden or nearly so: its Kane energy 2|p|²/m is under 0.01 eV. The first transition at that point whose mean Kane energy is 1 eV or more lies 1.10 eV higher.", "The polarisations' onsets lie close together: their spread, from where one reaches 1 per μm to where all do, is 0.03 eV.", "Up to 10 eV, the mean ε₂, smoothed by 0.1 eV, has peaks of 11 at 5.1 eV and 11 at 6.0 eV.", "The mean index rises by 0.2228 from 656 to 486 nm, for an Abbe number of 8.1, which doesn't count, since the crystal absorbs at or near those wavelengths.", "Sunlight (AM1.5G) offers 5.2 mA/cm² above the band gap of 2.58 eV, of which a film 500 nm thick on a mirror, with no reflection at its front, absorbs 3.7. With only the radiative loss of a perfect absorber with that gap, a film's efficiency would be 7.8%."]}, "run_times": {"this_property": ["HSE06 single point with band energies (56 atoms, 4 k-points, bands at 7 k-points): 55 s on 32 vCPUs (AMD EPYC).", "r²SCAN single point with independent-particle optics (56 atoms, 3×3×3 k-mesh, 401 bands, k·p interpolation between the k-points): 78 s on 16 vCPUs (AMD EPYC).", "r²SCAN single point with independent-particle optics (56 atoms, 3×3×3 k-mesh, 1 k-point for the optics, 93 empty bands): 51 s on 16 vCPUs (AMD EPYC).", "Together these used 64 vCPU-minutes."]}}